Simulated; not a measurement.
{"formula": "Cu3VTeS3", "space_group": "R3m", "property": "Seebeck coefficient against doping and temperature", "of": {"carriers": "holes"}, "method": {"name": "Boltzmann equation at a constant relaxation time, on HSE06's bands with spin–orbit coupling, as our own script fitted them to its levels and r²SCAN's", "program": "The DFT code and BoltzTraP2 26.3.1", "known_error": "In our tests on 16 doped crystals with gaps under 1 eV in r²SCAN, it missed 66 measured coefficients by 20 μV/K in the median, and nine in ten by under 70."}, "notes": ["BoltzTraP2 interpolated the bands from 157 k-points that symmetry leaves distinct, and misses further points near the edges by about 2 meV.", "Each mass is that of one parabolic band with as many holes and the same conductivity or Seebeck coefficient.", "The values without an axis are for grains of all orientations side by side.", "While one sign of carrier conducts, the coefficient depends on how the relaxation time changes with energy, and not on its length. The second set of values has scattering in proportion to the density of states, which in doped crystals missed measurements by more, nearly always falling short, and sometimes had the wrong sign.", "Doping only moves the Fermi level in the static crystal's bands, which is crude at 10²¹ per cm³. Phonon drag and polarons are left out, and whether the crystal can be so doped or so heated isn't calculated.", "The remaining notes are on the crystal's structure and ground state.", "r²SCAN puts Cu's and Ag's filled d levels too high, so such a compound's gap is typically 0.6 to 1.1 eV too narrow, and can close."], "caution": "Some of these results are doubtful; see the notes after them.", "structure": {"cell": {"a": 7.944, "c": 9.149}, "sites": [["Cu", "9b", 0.1622, 0.8378, 0], ["V", "3a", 0, 0, 0.1691], ["Te", "3a", 0, 0, 0.448], ["S", "9b", 0.1829, 0.8171, 0.7537]], "relaxed_in": "r²SCAN", "starting_structure": "a calculated one, made by putting other elements into a structure from the Materials Project or the Crystallography Open Database and relaxing it with the learned potential PET-OMat"}, "values": {"net_doping_per_cm3": [1e+18, 1e+19, 1e+20, 1e+21], "seebeck_coefficient_microvolt_per_K": {"300 K": [420, 228, 84, 47], "600 K": [532, 337, 171, 87], "900 K": [618, 422, 243, 120]}, "seebeck_coefficient_with_scattering_by_density_of_states_microvolt_per_K": {"300 K": [361, 174, 34, 4], "600 K": [452, 257, 84, 15], "900 K": [514, 317, 134, 29]}, "seebeck_coefficient_by_axis_microvolt_per_K": {"a": {"300 K": [418, 227, 83, 49], "600 K": [531, 336, 172, 92], "900 K": [621, 425, 247, 126]}, "c": {"300 K": [422, 231, 87, 41], "600 K": [533, 338, 169, 77], "900 K": [613, 416, 235, 107]}}, "conductivity_over_relaxation_time_1e18_per_ohm_m_s": {"300 K": [0.046, 0.45, 3.8, 28], "600 K": [0.039, 0.39, 3.5, 27], "900 K": [0.034, 0.34, 3.2, 25]}, "conductivity_over_relaxation_time_by_axis_1e18_per_ohm_m_s": {"a": {"300 K": [0.046, 0.45, 3.8, 28], "600 K": [0.039, 0.39, 3.5, 27], "900 K": [0.034, 0.33, 3.2, 26]}, "c": {"300 K": [0.046, 0.45, 4.0, 27], "600 K": [0.04, 0.4, 3.7, 25], "900 K": [0.034, 0.34, 3.2, 24]}}, "undoped_seebeck_coefficient_microvolt_per_K": {"900 K": 637}, "undoped_seebeck_coefficient_with_scattering_by_density_of_states_microvolt_per_K": {"900 K": 840}, "undoped_seebeck_coefficient_by_axis_microvolt_per_K": {"a": {"900 K": 657}, "c": {"900 K": 598}}, "undoped_conductivity_over_relaxation_time_1e18_per_ohm_m_s": {"900 K": 0.00075}, "undoped_conductivity_over_relaxation_time_by_axis_1e18_per_ohm_m_s": {"a": {"900 K": 0.00073}, "c": {"900 K": 0.00077}}, "undoped_carriers_of_each_sign_per_cm3": {"900 K": 1.9e+16}, "fermi_level_below_the_valence_band_top_eV": {"300 K": [-0.06, 0.0, 0.12, 0.36], "600 K": [-0.19, -0.06, 0.09, 0.34], "900 K": [-0.34, -0.16, 0.04, 0.31]}, "conductivity_mass_in_electron_masses": {"300 K": [0.61, 0.62, 0.73, 1.0], "600 K": [0.71, 0.72, 0.8, 1.1], "900 K": [0.83, 0.84, 0.89, 1.1]}, "seebeck_mass_in_electron_masses": {"300 K": [0.56, 0.57, 0.64, 1.6], "600 K": [0.67, 0.68, 0.8, 1.5], "900 K": [0.88, 0.89, 0.99, 1.5]}, "highest_power_factor_over_relaxation_time_1e10_W_per_m_K2_s": {"300 K": 6.0, "600 K": 20, "900 K": 36}, "doping_at_that_power_factor_per_cm3": {"300 K": 1e+21, "600 K": 1e+21, "900 K": 1e+21}, "seebeck_coefficient_at_that_power_factor_microvolt_per_K": {"300 K": 47, "600 K": 87, "900 K": 120}, "with_a_coefficient_of_at_least_100_microvolt_per_K": {"highest_power_factor_over_relaxation_time_1e10_W_per_m_K2_s": {"300 K": 2.9, "600 K": 19}, "doping_at_that_power_factor_per_cm3": {"300 K": 4e+19, "600 K": 7e+20}, "seebeck_coefficient_at_that_power_factor_microvolt_per_K": {"300 K": 135, "600 K": 100}}, "gap_of_these_bands_eV": 1.56}, "ground_state": {"method": "r²SCAN", "program": "dft", "energy_above_hull_meV_per_atom": 0, "magnetic_order": "none"}, "notes_on_the_results": {"notes": ["The bands are r²SCAN's, corrected by a fit to HSE06's own levels at 50 k-points. Near the edges the fit misses a point that is left out of it by about 16 meV, on average.", "The bands have a gap of 1.56 eV, against a gap of 0.88 eV in r²SCAN with spin–orbit coupling.", "Within 0.3 eV of their top, the valence bands have maxima at the zone-boundary point k = (0, 1, 0.5) (one valley) and at the zone-boundary point k = (0, 1, 0.5) (one valley, 0.19 eV lower). Here k is in the reciprocal axes of the conventional cell. Near the conduction band's bottom the fit misses one of HSE06's own levels by 62 meV. Valleys with a barrier of under 15 meV between them count as one.", "The undoped values hang on the gap, and the coefficient above all on the assumption that electrons and holes have the same relaxation time. At 900 K they hold only for a perfect crystal, since a real one's defects can outnumber so few carriers. At 900 K the coefficient can be tens of μV/K off, since the sums count no state over 18 kT from the Fermi level. At 300 and 600 K the gap is too wide for the sums to give them.", "The highest power factor is sought among the dopings of 10¹⁷ to 10²¹ per cm³ that give the coefficient the carriers' own sign, and leave the Fermi level within 0.5 eV of the gap. At 300, 600 and 900 K it is still rising at one of those limits. At 300 and 600 K its coefficient is under 100 μV/K in size, so the carriers' own conduction of heat would leave a poor thermoelectric."]}, "run_times": {"this_property": ["r²SCAN+SOC single point with band energies, 4 runs (8 atoms, 112 k-points): from 10 s (bands at 9 k-points) to 27 s (bands at 117 k-points) on 16 vCPUs (AMD EPYC), summing to 63 s.", "r²SCAN+SOC single point with band energies, 2 runs (8 atoms, 112 k-points): 27 s (bands at 3 k-points) and 28 s (bands at 6 k-points) on 4 vCPUs (Intel Xeon).", "Gaussian-process model of a hybrid's correction to the bands, 4 runs: 1 to 2 s each on 4 vCPUs (AMD EPYC), summing to 5 s.", "HSE06+SOC single point with band energies, 3 runs (8 atoms, 3×3×3 k-mesh, light settings): from 98 s (bands at 13 k-points) to 2.6 min (bands at 18 k-points) on 16 vCPUs, summing to 6.7 min.", "BoltzTraP2, band interpolation and Boltzmann transport (8 atoms, 16 bands, 157 irreducible k-points): 6 s on 4 vCPUs (AMD EPYC).", "BoltzTraP2, band interpolation and search for valleys (8 atoms, 16 bands, 157 irreducible k-points): 3 s on 4 vCPUs (AMD EPYC).", "Together these used 2.1 vCPU-hours."]}}